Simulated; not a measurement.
{"formula": "C11H15NO4", "space_group": "P2_1", "property": "Bader charges", "method": {"name": "r²SCAN+rVV10, with Bader's analysis of the density", "program": "our DFT code", "known_error": "In our tests on over 100 crystals, our DFT code's and VASP's mean charges of an element differed by 0.01 e in the median, and by about 0.3 e at most, in perchlorates, where our DFT code's match a calculation with all the electrons."}, "notes": ["Sites are numbered by element in the order of the structure's list, and are given only where an element's atoms differ by 0.05 e or more.", "A Bader charge is not an oxidation state: in a salt it's usually smaller, and in an alloy it also counts how the atoms share the space.", "Our own script averages the atoms' charges, and gives any maximum of the density on a bond between two like atoms of a non-metal or metalloid to those atoms.", "The remaining notes are on the crystal's structure and ground state.", "In a crystal of molecules, the gap in r²SCAN+rVV10 was typically 35 to 45% narrower than by G₀W₀ in our tests."], "structure": {"cell": {"a": 6.641, "b": 7.67, "c": 10.57, "beta": 98.99}, "sites": [["C", "2a", 0.0221, -0.0018, 0.057], ["C", "2a", 0.0624, 0.5959, 0.739], ["C", "2a", 0.108, 0.5, 0.8525], ["C", "2a", 0.1192, 0.195, 0.281], ["C", "2a", 0.2033, 0.0935, 0.0799], ["C", "2a", 0.2015, 0.5928, 0.6408], ["C", "2a", 0.2517, 0.1911, 0.1906], ["C", "2a", 0.2959, 0.6942, 0.2683], ["C", "2a", 0.3083, 0.0529, 0.7269], ["C", "2a", 0.4079, 0.6916, 0.1544], ["C", "2a", 0.4099, 0.0441, 0.6085], ["H", "2a", 0.0159, 0.4221, 0.0299], ["H", "2a", 0.0496, 0.2788, 0.4349], ["H", "2a", 0.2005, 0.5788, 0.2709], ["H", "2a", 0.2029, 0.8112, 0.2683], ["H", "2a", 0.2086, 0.9407, 0.7301], ["H", "2a", 0.2491, 0.4268, 0.8683], ["H", "2a", 0.2173, 0.1728, 0.7259], ["H", "2a", 0.307, 0.0907, 0.0102], ["H", "2a", 0.2997, 0.6784, 0.0662], ["H", "2a", 0.2993, 0.0526, 0.5211], ["H", "2a", 0.3592, 0.6858, 0.4641], ["H", "2a", 0.3909, 0.2665, 0.2074], ["H", "2a", 0.4924, 0.8137, 0.1512], ["H", "2a", 0.4728, 0.3093, 0.6051], ["H", "2a", 0.4996, 0.9253, 0.6076], ["O", "2a", 0.1682, 0.2948, 0.3863], ["O", "2a", 0.1561, 0.6958, 0.5445], ["O", "2a", 0.3536, 0.4952, 0.6552], ["O", "2a", 0.4566, 0.0465, 0.8398], ["N", "2a", 0.4459, 0.6931, 0.3892]], "relaxed_in": "r²SCAN+rVV10", "starting_structure": "a measured one from the Crystallography Open Database"}, "values": {"mean_charges_e": {"C": 0.32, "H": 0.16, "O": -1.22, "N": -1.14}, "charges_of_unlike_sites_e": {"C1": -0.05, "C2": -0.05, "C3": -0.05, "C4": 0.54, "C5": -0.05, "C6": 1.7, "C7": -0.02, "C8": 0.27, "C9": 0.5, "C10": 0.49, "C11": 0.29, "H1": 0.05, "H2": 0.64, "H3": 0.07, "H4": 0.08, "H5": 0.06, "H6": 0.06, "H7": 0.04, "H8": 0.1, "H9": 0.06, "H10": 0.08, "H11": 0.52, "H12": 0.08, "H13": 0.04, "H14": 0.51, "H15": 0.07, "O1": -1.23, "O2": -1.26, "O3": -1.29, "O4": -1.11}, "mean_basin_volumes_Å3": {"C": 9.2, "H": 5.5, "O": 16.2, "N": 10.6}}, "ground_state": {"method": "r²SCAN+rVV10", "program": "our DFT code", "energy_above_hull_meV_per_atom": 163, "magnetic_order": "none"}, "notes_on_the_results": {"notes": ["The basins leave out 2% of the cell, where the density is under 0.001 electrons per bohr³.", "The remaining notes are on the crystal's structure and ground state.", "Its volume ends 6% smaller than in the measured structure from which it began. The calculation leaves out thermal and zero-point expansion."]}, "run_times": {"this_property": ["Our DFT code, r²SCAN+rVV10 single point with Bader charges (62 atoms, 80 k-points): 23 s on 16 vCPUs (AMD EPYC)."]}}